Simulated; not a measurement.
{"formula": "NaZn2InTe4", "space_group": "I-42m", "property": "refractive index and optical absorption", "method": {"name": "r²SCAN+rVV10 by independent particles, moved to HSE06's gap, without excitons, local fields, phonons or spin–orbit coupling", "program": "dft", "known_error": "In our tests on 54 crystals with direct gaps over 1.2 eV, it missed the refractive index measured below the gap by 3% on average, while Abbe numbers were about a quarter too high, and absorption near the edge was often only half the measured."}, "notes": ["The onsets share the error of HSE06's gap. In our tests on 150 semiconductors to which it gave 1 to 4 eV, HSE06 missed the measured gap by 0.3 eV on average, and was up to about 1 eV too narrow in ionic ones.", "The remaining notes are on the crystal's structure and ground state.", "The gap in r²SCAN+rVV10 is typically 20 to 30% too narrow, by our tests.", "With spin–orbit coupling a gap in r²SCAN+rVV10 is usually too narrow, so it needn't be nearer the real one than the gap without."], "caution": "Some of these results are doubtful; see the notes after them.", "values": {"refractive_index_at_long_wavelengths": 2.64, "electronic_permittivity": 6.96, "refractive_index_at_589_nm": 3.05, "refractive_index_at_589_nm_by_polarisation": {"across c": 3.03, "along c": 3.1}, "birefringence_at_long_wavelengths": 0.03, "birefringence_at_589_nm": 0.068, "abbe_number": null, "onset_of_direct_absorption_at_1_per_μm_eV": 1.97, "onset_above_band_gap_eV": 0.05, "onset_of_direct_absorption_at_10_per_μm_eV": 2.76, "direct_absorption_at_589_nm_per_μm": 2.7, "efficiency_of_an_ideal_solar_cell_0.5_μm_thick_by_direct_absorption_percent": 22.7}, "structure": {"cell": {"a": 6.377, "c": 12.741}, "sites": [["Na", "2a", 0, 0, 0], ["Zn", "4d", 0, 0.5, 0.25], ["In", "2b", 0, 0, 0.5], ["Te", "8i", 0.2413, 0.2413, 0.3617]], "relaxed_in": "r²SCAN+rVV10", "starting_structure": "a calculated one, made by putting other elements into a structure from the Materials Project or the Crystallography Open Database and relaxing it with the learned potential PET-OMat"}, "ground_state": {"method": "r²SCAN+rVV10", "program": "dft", "energy_above_hull_meV_per_atom": 59, "magnetic_order": "none"}, "notes_on_the_results": {"notes": ["Every transition is moved up by 0.44 eV, which makes the least direct gap 1.92 eV, as in HSE06. That is also its band gap.", "The transition across r²SCAN+rVV10's least direct gap, at Γ, is allowed: its Kane energy 2|p|²/m is 5.86 eV, as a mean over polarisations (8.8 across c and 0.00 along c). That is summed over the 2 transitions within about 0.03 eV of the lowest. Another strong transition lies only 0.08 eV higher, and isn't counted.", "The polarisations' onsets lie close together: their spread, from where one reaches 1 per μm to where all do, is 0.07 eV.", "Up to 9 eV, the mean ε₂, smoothed by 0.1 eV, has peaks of 6.4 at 3.2 eV and 11 at 4.9 eV.", "Light of 589 nm lies above the direct gap, so the index there is the real part of a complex one, which we haven't tested and which can change fast with the wavelength. The mean index rises by 0.2398 from 656 to 486 nm, for an Abbe number of 8.6, which doesn't count, since the crystal absorbs at or near those wavelengths.", "Sunlight (AM1.5G) offers 16.5 mA/cm² above the band gap of 1.92 eV, of which a film 500 nm thick on a mirror, with no reflection at its front, absorbs 15.2. With only the radiative loss of a perfect absorber with that gap, a film's efficiency would be 22.7%.", "Spin–orbit coupling, which is left out, narrows the least direct gap by 0.30 eV, and may move the onsets by as much. The absorption at 589 nm could then be much stronger."]}, "run_times": {"this_property": ["HSE06 single point with band energies (8 atoms, 75 k-points, bands at 3 k-points): 48 s on 16 vCPUs (AMD EPYC).", "r²SCAN+rVV10 single point with independent-particle optics, 2 runs (8 atoms, 75 k-points): 27 s (1 k-point for the optics, 14 empty bands) and 3.0 min (46 empty bands, k·p interpolation between the k-points) on 4 vCPUs (Intel Xeon).", "Together these used 26 vCPU-minutes."]}}